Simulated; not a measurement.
{"formula": "Ca3NiIn3Ge2", "space_group": "P-62m", "property": "plasma frequency and Fermi velocity", "method": {"name": "r²SCAN", "program": "The DFT code and BoltzTraP2 26.3.1", "known_error": "In our tests on 28 metals, its plasma frequencies missed the measured ones by 13% in the median and were mostly too high, most of all in the magnets Fe and FeSn, at 1.7 and 2.6 times the measured."}, "notes": ["BoltzTraP2 interpolated the bands from 231 irreducible k-points. The sums over the Fermi surface are at 300 K, without spin–orbit coupling. The plasma frequency is Drude's, unscreened. All electrons are taken to have one mean free path λ, which isn't calculated. Correlations that make electrons heavier are left out."], "values": {"plasma_frequency_eV": 3.15, "rms_fermi_velocity_1e5_m_per_s": 5.86, "resistivity_times_mean_free_path_1e-16_ohm_m2": 30.9, "lowest_plasma_frequency_eV": 3.02, "highest_plasma_frequency_eV": 3.4, "resistivity_times_mean_free_path_along_best_axis_1e-16_ohm_m2": 24.9, "resistivity_times_mean_free_path_along_worst_axis_1e-16_ohm_m2": 35.2}, "structure": {"cell": {"a": 7.332, "c": 4.322}, "sites": [["Ca", "3f", 0.4133, 0, 0], ["Ni", "1a", 0, 0, 0], ["In", "3g", 0.7601, 0, 0.5], ["Ge", "2d", "1/3", "2/3", 0.5]], "relaxed_in": "r²SCAN", "starting_structure": "a calculated one from the Alexandria database"}, "ground_state": {"method": "r²SCAN", "program": "dft", "energy_above_hull_meV_per_atom": 48, "magnetic_order": "none"}, "notes_on_the_results": {"notes": ["The plasma frequency is 3.02 eV in the ab plane and 3.40 along c, with a root mean square of 3.15. On their own k-mesh, these sums have 0.25 states per eV and atom at the Fermi level.", "The resistivity times λ is 35.2 × 10⁻¹⁶ Ω m² in the ab plane and 24.9 along c, with a harmonic mean of 30.9."]}, "run_times": {"this_property": ["r²SCAN single point with band energies, 2 runs (9 atoms, 243 k-points): 27 s (bands at 48 k-points) and 36 s (bands at 96 k-points) on 4 vCPUs (AMD EPYC).", "r²SCAN single point with band energies, 3 runs (9 atoms, 243 k-points): from 13 s (bands at 231 k-points) to 22 s (bands at 320 k-points) on 16 vCPUs (AMD EPYC), summing to 53 s.", "BoltzTraP2, band interpolation and Boltzmann transport, 3 runs (9 atoms): from 4 s (5 bands, 48 irreducible k-points) to 7 s (5 bands, 231 irreducible k-points) on 4 vCPUs (AMD EPYC), summing to 17 s.", "Together these used 19 vCPU-minutes."]}}